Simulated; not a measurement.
{"subject": "Segregation of Si in place of Mo to the coincidence interface of tetragonal MoSi2(110) with two sheets of graphene", "series": ["Guests in place of Mo at the coincidence interface of tetragonal MoSi2(110) with two sheets of graphene, in which the guest changes", "Si in place of Mo at the interfaces of MoSi2 (C11b), in which the other material or the faces that meet changes"], "method": "Plane-wave PAW r²SCAN+rVV10, at a cutoff of 450 eV, with no spin–orbit coupling, zero-point energy or entropy. The periodic cell has 124 sites and one guest for every 0.71 nm² of the interface, 9.0 Å from its images. Its size is fixed, and its second interface, whose atoms are held, is 14.6 Å away across the MoSi2. The learned potential PET-MAD proposed forms at the interface from 31 starts. r²SCAN+rVV10 relaxed 4 of those forms, mostly the likeliest to be lowest. The perfect crystal, in a cell of 81 sites, was searched likewise. A guest beside a vacancy wasn't tried, and a large one may lie lower there. Nor was it tried on the sites of the C or inside that, where it may lie lower. Relaxations ran to 0.015 eV/Å, looser than the program's default, on 6 k-points with a Gaussian smearing of 0.25 eV. Each energy is a single point on 36 k-points, at a smearing of 0.15 eV, with a search for lower electronic states, extrapolated to no smearing. In those the program solves a few k-points and interpolates to the rest, which isn't its default, and the search's trials take a coarser mesh. The other cells' meshes are about as dense. The other methods are such single points on r²SCAN+rVV10's lowest structures, scaled to their own volume of MoSi2: rev-vdW-DF2 (390 eV, lengths × 1.0065) and RPBE+D4 (390 eV, lengths × 0.9919). Neighbours are an element's atoms up to 1.25 times as far as its nearest. A segregation energy is a form's energy less that of the guest's lowest form in the perfect crystal, so a negative one means that the interface binds it. The perfect crystal's lowest form was also relaxed in r²SCAN in a cell of 432 sites. That changes its lowest energy by -0.42 eV in r²SCAN, -0.31 eV in RPBE and -0.32 eV in rev-vdW-DF2, and the segregation energies count from there. r²SCAN+rVV10 takes r²SCAN's change. RPBE+D4 takes RPBE's change. Whether the guest would dissolve or precipitate isn't tested.", "known_errors": "In our tests on 6 cases at interfaces, twice the area moved the lowest segregation energy by 0.04 eV on average (8% of the mean size, and at most 0.11 eV), and the change in the work of separation by 0.07 eV on average (8% of the mean size, and at most 0.18 eV). Harder searches on other potentials found a form over 0.05 eV lower, in the bulk or at the interface, in none of 20 random cases, and on the faces in 4 of 20. None of those tests had a compound wire or SiO2. In MoSi2 and WSi2 a defect's energy can converge slowly with the cell's size. So a weak binding's sign may differ at a lower coverage. ", "lab_check": "Too few measurements could be compared to pass or fail our segregation energies at interfaces. Against the only one, a loosely measured enthalpy at Al's interface with Al₂O₃, r²SCAN bound the guest too weakly, by 57% of the measured size.", "clean_interface": {"method": "r²SCAN+rVV10", "surface_cells_of_wire_and_partner": [4, 13], "angle_between_their_shortest_lattice_vectors_deg": 13.9, "wire_strain_percent": 0, "partner_principal_strains_percent": [2.1, 1.8], "wire_thickness_A": 14.6, "partner_thickness_A": 6.7, "wire_atoms_in_a_full_layer": 12, "wire_atoms_added_at_the_interface": 0, "wires_outer_layers": [{"atoms": 12, "spacing_from_the_partners_first_layer_A": 3.38}], "pairs_across_the_interface": {"Mo-C": {"shortest_A": 3.4}, "Si-C": {"shortest_A": 3.37}}, "work_of_separation_J_m2": 0.48, "work_of_parting_one_layer_within_the_wire_J_m2": 4.67, "found_by": "learned potentials' searches over translations and the number of the wire's formula units, with the lowest forms relaxed in r²SCAN+rVV10. The orientation and termination were chosen, and the interface was kept sharp."}, "in_the_perfect_crystal": [{"form": "in place of Mo", "r²SCAN+rVV10": {"site_without_the_guest": {"neighbours": "10 Si at a mean 2.60 Å and 4 Mo at a mean 3.20 Å", "Voronoi_volume_A3": 13.2}, "guest_off_that_site_A": 0.37, "guest_to_neighbours_A": {"Si": [2.44, 2.44, 2.63, 2.63, 2.67, 2.67, 2.68, 2.68, 2.94, 2.94], "Mo": [2.93, 2.93, 3.52, 3.52]}, "guest_Voronoi_volume_A3": 13.9, "largest_move_of_the_host_A": 0.16, "guest_Bader_charge_e": 0.03}}], "at_the_interface": [{"form": "in place of Mo, 1.7 Å from the plane", "such_places_per_nm2": 1.42, "r²SCAN+rVV10": {"site_without_the_guest": {"neighbours": "8 Si at a mean 2.58 Å and 2 Mo at a mean 3.16 Å", "Voronoi_volume_A3": 15.9}, "guest_to_neighbours_A": {"Si": [2.51, 2.51, 2.7, 2.7, 2.7, 2.71, 2.71, 2.71], "Mo": [3.02, 3.02]}, "guest_Voronoi_volume_A3": 16.9, "largest_move_of_the_host_A": 0.17, "guest_Bader_charge_e": -0.19, "segregation_energy_eV": -4.1}}, {"form": "in place of Mo, 1.7 Å from the plane", "such_places_per_nm2": 1.42, "r²SCAN+rVV10": {"site_without_the_guest": {"neighbours": "8 Si at a mean 2.59 Å, 2 Mo at a mean 3.16 Å and 8 C at a mean 3.87 Å", "Voronoi_volume_A3": 15.9}, "guest_to_neighbours_A": {"Si": [2.51, 2.51, 2.69, 2.69, 2.7, 2.71, 2.72, 2.72], "Mo": [3.0, 3.04]}, "guest_Voronoi_volume_A3": 17.0, "largest_move_of_the_host_A": 0.16, "guest_Bader_charge_e": -0.19, "segregation_energy_eV": -4.04}}, {"form": "in place of Mo, 1.7 Å from the plane", "such_places_per_nm2": 1.42, "r²SCAN+rVV10": {"site_without_the_guest": {"neighbours": "8 Si at a mean 2.58 Å, 2 Mo at a mean 3.16 Å and 8 C at a mean 3.87 Å", "Voronoi_volume_A3": 15.9}, "guest_to_neighbours_A": {"Si": [2.51, 2.51, 2.7, 2.7, 2.7, 2.71, 2.71, 2.72], "Mo": [3.03, 3.03]}, "guest_Voronoi_volume_A3": 17.0, "largest_move_of_the_host_A": 0.22, "guest_Bader_charge_e": -0.19, "segregation_energy_eV": -4.03}}], "lowest_form": {"segregation_energy_eV": {"r²SCAN+rVV10": -4.1, "rev-vdW-DF2": -3.94, "RPBE+D4": -3.83}, "agreement": "The methods agree on the sign. In r²SCAN+rVV10, rev-vdW-DF2 and RPBE+D4 the interface binds the guest. They span 0.27 eV, or 7% of the largest."}, "cohesion": {"method": "The cell is parted between its two materials by 13 Å of vacuum, with a dipole correction, and relaxed. The change in the work of separation is the guest's energy on the faces less that in its lowest form at the interface (Rice and Wang's measure), so a positive one strengthens it and a negative one embrittles it. This is ideal brittle parting, with no plasticity, and it matters only as far as the guest gathers there. r²SCAN+rVV10 relaxed 1 of the potential's forms on the faces. The two materials stay joined at the cell's second interface.", "lab_check": "This sort missed its lab check, of the sign of a guest's effect on adhesion. With the guest in the lowest form that counted on either face, r²SCAN (in some cases r²SCAN+rVV10) had the right sign in 12 of 13 cases where it lowers a measured adhesion, and in 6 of 11 where it raises one (3 of 11 before we found values on oxides' faces unsound, and stopped counting them). With the guest kept on the wire's face those were 9 of 13 and 9 of 11. Most of the measurements are loose, and a bare face can be far more reactive than a real one.", "with_the_guest_on_the_face_of_the_wire": {"form": "in place of Mo, 0.2 Å beneath the outermost plane of the face of MoSi2", "r²SCAN+rVV10": {"site_without_the_guest": {"neighbours": "8 Si at a mean 2.58 Å and 2 Mo at a mean 3.15 Å"}, "guest_to_neighbours_A": {"Si": [2.5, 2.5, 2.71, 2.71, 2.73, 2.73, 2.73, 2.73], "Mo": [2.99, 2.99]}, "largest_move_of_the_host_A": 0.15, "guest_Bader_charge_e": -0.22, "change_in_work_function_eV": 0.23, "segregation_energy_eV": -4.3}, "change_in_work_of_separation_eV_per_guest": {"r²SCAN+rVV10": -0.19, "rev-vdW-DF2": -0.12, "RPBE+D4": -0.25}, "at_this_coverage": {"r²SCAN+rVV10": {"J_m2": -0.04, "percent_of_the_clean_work": -9.0}}, "agreement": "The methods agree on the sign. In r²SCAN+rVV10, rev-vdW-DF2 and RPBE+D4 it lowers the work of this parting, which may not be the easiest. They span 0.13 eV, or 52% of the largest."}, "with_the_guest_on_the_face_of_the_other_material": "No form there counted, so there's no value, though that parting may be the easier one."}, "structure": {"about": "The lowest form at the interface, relaxed in r²SCAN+rVV10, in Å, from the guest outwards. The interface is normal to z.", "cell": [[9.019, 0.0, 0.0], [4.488, 7.823, 0.0], [0.143, -0.216, 21.327]], "atoms": "Si 0.00 0.00 0.00; Si 1.14 0.66 -2.13; Si -1.14 -0.66 -2.13; Si -0.07 2.69 0.26; Si 2.29 -1.40 0.26; Si 2.33 1.35 0.23; Si -2.30 1.40 0.26; Si 0.06 -2.69 0.26; Si -2.34 -1.35 0.24; Mo -1.12 1.93 -2.03; Mo 1.12 -1.94 -2.03; C 0.29 -1.17 3.63; C -1.10 -0.77 3.62; C 1.33 -0.17 3.63; C -1.45 0.63 3.62; C 0.98 1.23 3.63; C -0.41 1.64 3.63; Si 1.12 3.27 -2.01; Si 3.40 -0.66 -2.01; Si -3.40 0.65 -2.01; Si -1.13 -3.28 -2.01; Mo 0.00 -0.01 -4.31; Mo 3.36 1.94 -2.05; Mo -3.36 -1.95 -2.05; C 0.64 -2.58 3.64; Mo 2.24 3.91 0.13; Mo 4.51 0.00 0.14; C -2.13 -1.77 3.63; C 2.72 -0.57 3.64; C -2.83 1.03 3.62; C 2.02 2.24 3.63; C -0.76 3.04 3.63; Si -0.02 2.60 -4.30; Si -2.26 1.30 -4.30; Si 2.25 -1.32 -4.30; Si 0.01 -2.61 -4.30; Si 2.27 1.31 -4.33; Si -2.27 -1.32 -4.33; C -0.39 -3.58 3.63; C 2.03 -2.98 3.63; C -1.78 -3.18 3.62; C 3.07 -1.98 3.64; Si 4.47 2.59 0.25; Si -4.48 -2.59 0.25; C 3.76 0.43 3.63; C -3.52 -1.37 3.63; C -3.87 0.03 3.62; C 3.41 1.83 3.64; C 1.67 3.64 3.62; C -2.15 3.44 3.62; Mo -2.27 3.91 -4.27; Mo 2.24 3.91 -4.29; Mo -4.51 -0.01 -4.29; C -4.56 -2.38 3.63; C 4.44 2.84 3.63; Si 1.12 0.64 -6.57; Si -1.12 -0.66 -6.57; C -4.21 -3.78 3.63; Si 4.49 2.60 -4.30; Si -4.50 -2.61 -4.30; Si 5.63 3.26 -2.02; Si -5.64 -3.27 -2.02; Mo -1.14 1.95 -6.55; C -0.09 0.40 6.92; Mo 1.13 -1.96 -6.55; C -1.12 -0.60 6.91; C 1.30 0.00 6.92; C -0.44 1.80 6.94; C -0.77 -2.01 6.91; C 1.66 -1.40 6.93; C 5.83 2.44 3.62; C -2.51 -0.20 6.91; C 0.62 -2.41 6.93; C 2.34 1.00 6.91; Si 1.12 3.26 -6.56; Si -3.39 0.64 -6.56; Si 3.39 -0.66 -6.56; Si -1.13 -3.27 -6.56; C -1.83 2.21 6.92; C 0.60 2.81 6.92; C -2.86 1.20 6.91; C 1.99 2.41 6.91; Mo 3.38 1.95 -6.55; Mo -3.38 -1.96 -6.55; C -1.81 -3.01 6.91; C 3.04 -1.81 6.92; Mo 6.75 3.91 0.11; C -3.55 -1.20 6.93; C 3.73 0.60 6.91; C 0.97 -3.81 6.90; C 4.08 -0.80 6.91; C -3.20 -2.61 6.94; C -2.18 3.61 6.90; C 3.03 3.41 6.90; C 4.77 1.60 6.91; C 4.42 3.01 6.90; Mo 0.00 -0.01 -8.79; C -4.24 -3.61 6.92; Si -0.02 2.59 -8.84; Si -2.24 1.31 -8.84; Si 0.02 -2.61 -8.83; Si 2.24 -1.32 -8.84; Si 2.27 1.30 -8.84; Si -2.27 -1.32 -8.84; Si 5.64 3.26 -6.56; Si -5.64 -3.27 -6.56; C -5.63 -3.21 6.91; Mo 2.24 3.90 -8.79; Mo -4.51 -0.01 -8.79; Mo -2.27 3.90 -8.79; Si 4.49 2.59 -8.84; Si -4.49 -2.61 -8.84; Si -0.96 -0.86 10.27; Si 1.24 0.41 10.28; Mo -0.99 1.74 10.33; Mo 1.27 -2.18 10.33; Si -3.26 0.41 10.28; Si 1.29 3.05 10.28; Si -1.00 -3.50 10.28; Si 3.56 -0.87 10.28; Mo -3.23 -2.19 10.33; Mo 3.53 1.72 10.34; Si -5.52 -3.50 10.26; Si 5.80 3.05 10.29"}, "run_times": ["r²SCAN+rVV10 stresses of the perfect crystal, for its lattice, in the DFT code (3 atoms): 45 s on 16 vCPUs (AMD EPYC).", "relaxations with the learned potential PET-MAD, which propose the guest's sites, 3 runs (81 to 124 atoms): 64 to 97 s each on 16 vCPUs (AMD EPYC, Intel Xeon).", "r²SCAN+rVV10 relaxation, 12 runs (81 to 124 atoms): 80 to 1,114 s each on 8 vCPUs (AMD EPYC, Intel Xeon).", "r²SCAN+rVV10 single point, with a search for lower electronic states, in the DFT code, 6 runs (81 to 124 atoms): 237 to 733 s each on 8 vCPUs (AMD EPYC, Intel Xeon).", "rev-vdW-DF2 stresses of the perfect crystal, for its lattice, in the DFT code (3 atoms): 36 s on 16 vCPUs (Intel Xeon).", "rev-vdW-DF2 single point, with a search for lower electronic states, in the DFT code, 8 runs (81 to 124 atoms): 112 to 443 s each on 8 vCPUs (AMD EPYC, Intel Xeon).", "RPBE+D4 stresses of the perfect crystal, for its lattice, in the DFT code (3 atoms): 41 s on 16 vCPUs (AMD EPYC).", "RPBE+D4 single point, with a search for lower electronic states, in the DFT code, 6 runs (81 to 124 atoms): 128 to 526 s each on 8 vCPUs (AMD EPYC, Intel Xeon).", "r²SCAN+rVV10 single point, with a search for lower electronic states, in the DFT code, 2 runs (124 atoms): 35 to 36 s each on one H200.", "r²SCAN relaxation (81 atoms): 62 s on 8 vCPUs (AMD EPYC).", "r²SCAN single point, with a search for lower electronic states, in the DFT code, 2 runs (81 atoms): 231 to 264 s each on 8 vCPUs (AMD EPYC).", "PBEsol stresses of the perfect crystal, for its lattice, in the DFT code (3 atoms): 20 s on 16 vCPUs (AMD EPYC).", "PBEsol single point, with a search for lower electronic states, in the DFT code, 2 runs (81 atoms): 78 to 168 s each on 8 vCPUs (AMD EPYC, Intel Xeon).", "RPBE stresses of the perfect crystal, for its lattice, in the DFT code (3 atoms): 19 s on 16 vCPUs (AMD EPYC).", "RPBE single point, with a search for lower electronic states, in the DFT code, 2 runs (81 atoms): 99 to 144 s each on 8 vCPUs (AMD EPYC).", "r²SCAN relaxation (432 atoms): 30 s on one H100.", "r²SCAN single point, with a search for lower electronic states, in the DFT code, 2 runs (432 atoms): 45 to 69 s each on one H100.", "PBEsol single point, with a search for lower electronic states, in the DFT code, 2 runs (432 atoms): 21 to 35 s each on one H100.", "RPBE single point, with a search for lower electronic states, in the DFT code, 2 runs (432 atoms): 20 to 32 s each on one H100.", "rev-vdW-DF2 single point, with a search for lower electronic states, in the DFT code, 2 runs (432 atoms): 21 to 34 s each on one H100."]}